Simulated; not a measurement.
{"formula": "Ta6Fe5Rh", "space_group": "Immm", "property": "electric field gradients and quadrupole couplings", "method": {"name": "r²SCAN", "program": "dft", "known_error": "In our tests on 74 crystals, none a known magnet or with a U, 83 quadrupole couplings lay typically 10% from the measured ones, but small ones can be far off, and in four salts with nearly degenerate d orbitals Fe's Mössbauer splittings were mostly 1.6 to 3 times too large."}, "notes": ["The gradients are for atoms at rest. Vzz is the tensor's principal value of largest size. A coupling is the size of eQVzz/h, for the isotope's tabulated quadrupole moment Q (Stone, IAEA, INDC(NDS)-0833, 2021). A site's number counts its element's sites in the structure's order.", "Spin–orbit coupling is left out, which can move the gradients at and beside Ta. In our tests it moved some heavy elements' by next to nothing, and Bi's in Bi₂Se₃ by over half.", "The gradients are those of the magnetic state, whose order, uneven filling of the orbitals or slight distortion can give a site a gradient or an asymmetry that the structure's symmetry forbids. Where it makes a site's atoms differ, the largest is given. An NQR line leaves out the hyperfine field of that order, which would split it.", "The remaining notes are on the crystal's structure and ground state.", "r²SCAN puts the magnetic metals Cr, Fe and Co too low in energy beside many of their compounds, so one that has been made can seem unstable, most of all where that element is among its competing phases.", "r²SCAN can give a metal moments that are too large, or that the real one lacks, and can choose the wrong order."], "caution": "Some of these results are doubtful; see the notes after them.", "structure": {"cell": {"a": 4.361, "b": 6.187, "c": 13.065}, "sites": [["Ta", "4g", 0, 0.2416, 0], ["Ta", "8l", 0, 0.2543, 0.3297], ["Fe", "2b", 0, 0.5, 0.5], ["Fe", "4i", 0, 0, 0.1656], ["Fe", "4j", 0.5, 0, 0.3352], ["Rh", "2c", 0.5, 0.5, 0]], "relaxed_in": "r²SCAN", "starting_structure": "a calculated one from the Alexandria database"}, "values": {"sites": {"Ta1": {"Vzz_1e21_V_per_m2": -1.89, "asymmetry": 0.19, "Vzz_axis": "along b", "isotope": "181Ta", "quadrupole_coupling_size_MHz": 145, "highest_NQR_line_MHz": 30.9}, "Ta2": {"Vzz_1e21_V_per_m2": 1.35, "asymmetry": 0.49, "Vzz_axis": "at 69° to its shortest bond (to Fe)", "isotope": "181Ta", "quadrupole_coupling_size_MHz": 103, "highest_NQR_line_MHz": 21.6}, "Fe1": {"Vzz_1e21_V_per_m2": 2.78, "asymmetry": 0.22}, "Fe2": {"Vzz_1e21_V_per_m2": -0.28, "asymmetry": 0.18}, "Fe3": {"Vzz_1e21_V_per_m2": -1.17, "asymmetry": 0.21}, "Rh": {"Vzz_1e21_V_per_m2": -0.88, "asymmetry": 0.48}}}, "ground_state": {"method": "r²SCAN", "program": "dft", "energy_above_hull_meV_per_atom": 73, "magnetic_order": "ferromagnetic"}, "notes_on_the_results": {"notes": ["By Löwdin's projections, Ta1's d orbitals hold 4.07 electrons, and dxy + dx²−y² − (dxz + dyz)/2 − dz² is −0.01, with z along the axis of Vzz; Ta2's d orbitals hold 4.10 electrons, and dxy + dx²−y² − (dxz + dyz)/2 − dz² is 0.00, with z along the axis of Vzz. These counts move charge from anions to cations, so they compare only between sites with like neighbours, and to about 0.03 electron. A positive imbalance makes Vzz more positive, but uneven p orbitals, which aren't counted, often outweigh it.", "At Fe1, Fe2, Fe3 and Rh, a coarser mesh of k-points may change the gradient by up to a quarter, or by 0.04 × 10²¹ V/m² where it is small."]}, "run_times": {"this_property": ["r²SCAN single point with electric field gradients, 2 runs (12 atoms, spin-polarised): 79 s (480 k-points) and 2.0 min (1,125 k-points) on 16 vCPUs.", "r²SCAN single point (12 atoms, 480 k-points, spin-polarised): 75 s on 16 vCPUs (Intel Xeon).", "Together these used 73 vCPU-minutes."]}}